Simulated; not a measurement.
{"formula": "Sr2DyMoO6", "space_group": "P2_1/c", "property": "Bader charges", "method": {"name": "r²SCAN+U (U = 2.7 eV on Mo), with Bader's analysis of the density", "program": "our DFT code", "known_error": "In our tests on ten compounds of lanthanides with 4f in the core, our DFT code's charge on the lanthanide was 0.03 to 0.08 e higher than VASP's, and no other element's differed by more."}, "notes": ["A Bader charge is not an oxidation state: in a salt it's usually smaller, and in an alloy it also counts how the atoms share the space.", "Our own script averages the atoms' charges, and gives any maximum of the density on a bond between two like atoms of a non-metal or metalloid to those atoms.", "The remaining notes are on the crystal's structure and ground state.", "Dy is calculated as trivalent, with its 4f electrons held in the core, so their moment and levels are left out. Its PAW file is pslibrary's, regenerated with an added f projector that was set by agreement with VASP.", "The gap in r²SCAN+U may be too narrow, but a U on Mo or W can also open a gap in a crystal that is really a metal.", "r²SCAN+U can choose the wrong magnetic order, or give one to a crystal that really has none.", "A U can give moments to a compound with one d electron that really has none, as it does the metal SrVO₃, and VO₂, whose ions really pair."], "structure": {"cell": {"a": 5.77, "b": 5.832, "c": 10.037, "beta": 124.49}, "sites": [["Sr", "4e", 0.2569, 0.0379, 0.7521], ["Dy", "2a", 0, 0, 0], ["Mo", "2d", 0.5, 0, 0.5], ["O", "4e", 0.189, 0.0207, 0.2638], ["O", "4e", 0.2641, 0.6876, 0.0349], ["O", "4e", 0.3485, 0.2192, 0.0415]], "relaxed_in": "r²SCAN+U (U = 2.7 eV on Mo)", "starting_structure": "a calculated one from the Materials Project"}, "values": {"mean_charges_e": {"Sr": 1.62, "Dy": 2.15, "Mo": 2.67, "O": -1.34}, "mean_basin_volumes_Å3": {"Sr": 16.5, "Dy": 13.0, "Mo": 9.2, "O": 14.0}}, "ground_state": {"method": "r²SCAN+U", "program": "our DFT code", "energy_above_hull_meV_per_atom": 0, "magnetic_order_without_4f_moments": "ferromagnetic"}, "run_times": {"this_property": ["Our DFT code, r²SCAN+U single point with Bader charges (20 atoms, 192 k-points, spin-polarised): 78 s on 16 vCPUs (AMD EPYC)."]}}